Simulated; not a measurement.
{"formula": "Cs3Y2PaSe6", "space_group": "C2/m", "property": "Bader charges", "method": {"name": "r²SCAN+rVV10, with Bader's analysis of the density", "program": "our DFT code", "known_error": "In our tests on over 100 crystals, our DFT code's and VASP's mean charges of an element differed by 0.01 e in the median, and by about 0.3 e at most, in perchlorates, where our DFT code's match a calculation with all the electrons."}, "notes": ["A Bader charge is not an oxidation state: in a salt it's usually smaller, and in an alloy it also counts how the atoms share the space.", "Our own script averages the atoms' charges, and gives any maximum of the density on a bond between two like atoms of a non-metal or metalloid to those atoms.", "Electrons between the atoms, as in an electride, count as an atom's unless the density has a maximum there.", "The values leave out spin–orbit coupling.", "The remaining notes are on the crystal's structure and ground state.", "Few compounds of Pa have been made, so a missing competing phase is likelier than usual.", "A partly filled 5f shell has several states in r²SCAN, and a calculation can end in one that is up to 0.1 eV per atom above the lowest, with another gap and another ranking of the magnetic orders.", "r²SCAN puts the filled 5f levels of protactinium too high and the empty ones too low, which can close a gap.", "r²SCAN+rVV10 can give a metal moments that are too large, or that the real one lacks, and can choose the wrong order."], "caution": "The crystal's structure or ground state is in some doubt; see the notes after the results.", "values": {"mean_charges_e": {"Cs": 0.74, "Y": 1.92, "Pa": 2.03, "Se": -1.35}, "mean_basin_volumes_Å3": {"Cs": 36.9, "Y": 15.8, "Pa": 22.4, "Se": 36.9}}, "structure": {"cell": {"a": 7.313, "b": 12.662, "c": 8.692, "beta": 106.28}, "sites": [["Cs", "2a", 0, 0, 0], ["Cs", "4g", 0, 0.3332, 0], ["Y", "4h", 0, 0.1673, 0.5], ["Pa", "2d", 0, 0.5, 0.5], ["Se", "4i", 0.2277, 0, 0.6887], ["Se", "8j", 0.2307, 0.3328, 0.689]], "relaxed_in": "r²SCAN+rVV10", "starting_structure": "a calculated one from the Alexandria database"}, "ground_state": {"method": "r²SCAN+rVV10", "program": "our DFT code", "energy_above_hull_meV_per_atom": 16, "magnetic_order": "antiferromagnetic"}, "notes_on_the_results": {"notes": ["The remaining notes are on the crystal's structure and ground state.", "The ground state's moments on protactinium are the spins alone, without the orbital moments that spin–orbit coupling brings. The real moments on protactinium, and their order, may be quite different, or they may vanish."]}, "run_times": {"this_property": ["Our DFT code, r²SCAN+rVV10 single point with Bader charges (24 atoms, 147 k-points, spin-polarised): 1.7 min on 16 vCPUs (Intel Xeon)."]}}